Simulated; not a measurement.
{"formula": "CoIr5Ga4", "space_group": "P4/mmm", "property": "optical response and colour of a metal", "method": {"name": "r²SCAN", "program": "dft", "known_error": "In our tests on 21 metals, its reflectance near 633 nm missed the measured one by 4 percentage points in the median, but by 19 to 28 in copper, TiN and AuAl₂, and in an earlier test by 38 in VN."}, "notes": ["The spectrum is that of independent particles, without local fields or spin–orbit coupling. The free electrons' damping isn't calculated, but taken as 0.1 eV. The transitions between bands are smeared by 0.1 eV, and their lifetimes, which would smooth peaks and dips, are left out.", "A reflectance is a flat surface's at normal incidence, and the colour is that of its mirror reflection in daylight. They and ε are means over polarisations. The film is free-standing and has that mean ε, and the sunlight is AM1.5G. The sphere is far smaller than the wavelength, and a value for a range is a mean over photon energy.", "These are the figures of the magnetic order that is given, and can change much with that order. The plasma energy and colour can be far off if the moments are false.", "The lowest plasmon is taken as the first energy at which ε₁ rises through zero with an ε₂ under 2, or under 5 if that zero is sharp. The strongest peak of energy loss can lie far higher. Over 8 eV ε₁ often grazes zero, so the plasmon can be many eV wide, and another zero could have counted. Its energy hasn't been tested against measurement.", "The remaining notes are on the crystal's structure and ground state.", "r²SCAN puts the magnetic metals Cr, Fe and Co too low in energy beside many of their compounds, so one that has been made can seem unstable, most of all where that element is among its competing phases.", "r²SCAN can give a metal moments that are too large, or that the real one lacks, and can choose the wrong order."], "caution": "The crystal's structure or ground state is in some doubt; see the notes after the results.", "values": {"unscreened_plasma_energy_of_free_electrons_eV": 4.01, "least_unscreened_plasma_energy_over_polarisations_eV": 3.42, "polarisation_of_plasmon_and_onset": "across c", "lowest_plasmon_eV": 20.27, "interband_onset_eV": null, "reflectance_percent": {"450 nm": 49, "550 nm": 49, "633 nm": 52, "650 nm": 53}, "permittivity_at_633_nm": {"ε1": 3.6, "ε2": 21}, "interband_ε2": {"0.5 eV": 36, "0.75 eV": 28, "1 eV": 25, "1.25 eV": 27, "1.5 eV": 25, "2 eV": 20, "3 eV": 16, "5 eV": 7.9}, "colour_CIELAB": {"L*": 76, "a*": 1, "b*": 1, "C*": 2}, "sunlight_absorbed_by_an_opaque_piece_percent": 46, "daylight_through_a_10_nm_film_percent": 23, "width_of_hyperbolic_range_eV": 0.0, "absorption_of_a_small_sphere_in_water_um2_per_um3": {"400 to 700 nm": 13, "700 to 1350 nm": 5.0}, "mean_interband_ε2_from_800_to_2500_nm": 28}, "structure": {"cell": {"a": 3.018, "c": 15.014}, "sites": [["Co", "1a", 0, 0, 0], ["Ir", "1d", 0.5, 0.5, 0.5], ["Ir", "2h", 0.5, 0.5, 0.0996], ["Ir", "2h", 0.5, 0.5, 0.2997], ["Ga", "2g", 0, 0, 0.1943], ["Ga", "2g", 0, 0, 0.3984]], "relaxed_in": "r²SCAN", "starting_structure": "a calculated one from the Alexandria database"}, "ground_state": {"method": "r²SCAN", "program": "dft", "energy_above_hull_meV_per_atom": 26, "magnetic_order": "ferromagnetic", "kind_of_order_is_decided_in_this_method": false}, "notes_on_the_results": {"notes": ["The free electrons' plasma energy is 4.01 eV (4.3 across c and 3.4 along c). The plasmon is given for light polarised across c, where the crystal conducts best. That polarisation's ε₁ first rises through zero at 1.08 eV, but with an ε₂ of 26 that is too damped to count as a plasmon. The lowest zero that is sharp, or has little loss, is the plasmon at 20.27 eV.", "For light polarised across c, the ε₂ of the transitions between bands is already over 1 at 0.3 eV, the lowest energy that is looked at, so no onset is given. A clear window, in which it stays under 1 just above the plasmon, is looked for only where the plasmon lies under 5 eV.", "At 633 nm, depending on the polarisation, it reflects 51% across c and 55% along c, a contrast of 4 points.", "The absorption of a small sphere of it in water has no strong, clear peak between 0.5 and 5 eV, but rises to 58 μm² per μm³ by 5 eV. The sphere's plasmon needs ε₁ near −3.5 and a small ε₂.", "From 0.69 eV to 1.08 eV, ε₁ is negative for one polarisation and positive for another, and that is the widest of several such stretches. But to count as hyperbolic it has to be larger in size than ε₂ in both, and no such range is 0.05 eV wide. Within that stretch it comes nearest at 0.81 eV, where ε is −11 + 32i across c and 8.5 + 25i along c.", "The remaining notes are on the crystal's structure and ground state.", "The magnetic order is undecided, since the states that were compared may fill their orbitals differently."]}, "run_times": {"this_property": ["r²SCAN single point with independent-particle optics (10 atoms, 676 k-points, 338-point k-mesh for the optics, 152 bands, k·p interpolation between the k-points, spin-polarised): 92 s on 16 vCPUs (AMD EPYC)."]}}